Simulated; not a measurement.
{"fragment": "TaCp2", "formula": "TaC10H10", "abbreviations": {"Cp": "cyclopentadienyl, C5H5"}, "face": "TaSi₂(10-12)", "about": "Part of a network of reactions for the thermal atomic layer deposition of TaSi2 on itself. The slab was cut from the crystal at rev-vdW-DF2's lattice (a = 4.800, c = 6.586 Å), and is 7.6 Å thick, with its lowest 52% of atoms held and Si outermost. In rev-vdW-DF2 it had the lowest surface energy of 24 endings of 6 low-index faces that aren't polar, each in its smallest cell, at chemical potentials midway between those of the film's equilibria with its two neighbouring solids. In rev-vdW-DF2's tests of this slab with Cl, CO and an adatom, a finer k-mesh than the energies' moved an energy of adsorption by up to 0.009 eV (0.6%), a wider cell (where the site was the same) by 0.01 eV (0.7%), and more held layers by 0.06 eV (3.8%), where the percentages are of those energies' mean size.", "method": "Plane-wave PAW DFT. rev-vdW-DF2 made the structures and vibrations, from starts that learned potentials proposed, and r²SCAN+rVV10, optB88-vdW and RPBE are single points on those structures. optB88-vdW is close kin to rev-vdW-DF2, so their agreement shows little, and RPBE has no dispersion, so it binds large fragments too weakly. A star marks what is adsorbed. Each fragment is alone in its cell on a clean face, where a film that grows is crowded and rough. Energies are electronic, with no zero-point energy unless they say so. The slab is Ta36Si80, with its lowest 60 atoms held, in a cell of 2.04 nm² by 25 Å, with a dipole correction. Its k-mesh is 2×2 shifted for structures and 2×2 shifted for energies, which are extrapolated from a Gaussian smearing of 0.2 eV. Each energy had a search for lower electronic states. rev-vdW-DF2's also tested for a magnet, and the other methods have spin only where it found one. Free molecules and solids were relaxed in rev-vdW-DF2 too, in cells and meshes of their own, and each method has one cutoff for them and the slab. Atoms count as bonded within 1.22 times the sum of their covalent radii plus 0.1 Å, and hollows of different stacking aren't told apart. Wavenumbers are with the slab held still, so by the reduced mass the stretch of a bond to one of its atoms is too low, by up to about half where that atom is much the lighter.", "search": "The learned potential PET-MAD relaxed 112 starts, which were made by docking it at random sites. It then tried 96 changes to the lowest. Another learned potential relaxed 144 more starts. DFT relaxed 4 of the proposed structures.", "known_errors": ["Against 9 binding energies of H, O and small molecules on Ru, Rh and Ir, derived from measurements, the mean absolute error was 0.33 eV (29% of the mean size) in rev-vdW-DF2, 0.49 (43%) in r²SCAN+rVV10, 0.33 (29%) in optB88-vdW and 0.29 (25%) in RPBE. In rev-vdW-DF2, all of them were too strong. RPBE's error is mostly that of NH₃ and two alkanes, which it binds too weakly or not at all. In rev-vdW-DF2, 7 differences between them of over 0.2 eV (0.61 on average) were 25% off, and 100% had the right sign. So rev-vdW-DF2 missed our pass mark (0.2 eV and 25%, with differences under 50% off and 85% right in sign). Trends between faces are barely tested. No measured case had a halogen, a precursor or a large ligand, or was on Mo or a compound.", "In all 26 whole reactions that were checked against tabulated enthalpies (of metal halides, carbonyls and RuO₄), all four methods put the way from the gaseous precursor to the film too far uphill, by a mean 1.6 to 1.9 eV a molecule (47% to 57% of the mean size). Their spread doesn't show this error, and how it's shared among the steps is unknown.", "A random 75 early fragments were searched again, about three times as hard and from another seed. In rev-vdW-DF2 that found a state over 0.1 eV lower (3% of a mean formation energy) in 6 of them, by at most 0.8 eV. The larger ones among them had had about 50 to 65 starts on PET-MAD, where later ones have 112."], "first_starts_that_became_something_else_on_PET-MAD": {"TaH(cyclo[CCHCHCHCH])(Cp)*": 5}, "formation_energy_eV": {"reaction": "Ta(solid) + 10 CH4(g) → TaCp2* + 15 H2(g)", "rev-vdW-DF2": 9.91, "r²SCAN+rVV10": 11.11, "optB88-vdW": 9.89, "RPBE": 12.64, "range": "2.75 eV, 25% of their mean size (1.22 eV without RPBE)", "signs": "agree"}, "in_rev-vdW-DF2": {"bonded": "Ta to 4 Si and 1 Ta; C to 1 Ta; H to 1 Ta", "bonds_to_the_slab_Å": {"Ta1–Si(s)": [2.57, 2.59, 2.72, 2.99], "Ta1–Ta(s)": [2.94], "C16–Ta(s)": [2.53], "H17–Ta(s)": [1.99]}, "own_bonds_Å": {"Ta1–C2": 2.42, "Ta1–C4": 2.43, "C2–C4": 1.42, "Ta1–C6": 2.45, "C4–C6": 1.43, "Ta1–C8": 2.46, "C6–C8": 1.43, "Ta1–C10": 2.43, "C2–C10": 1.42, "C8–C10": 1.42, "C12–C14": 1.37, "Ta1–C16": 2.33, "C14–C16": 1.49, "C16–H17": 1.18, "C16–C18": 1.49, "C12–C20": 1.44, "C18–C20": 1.37}, "bader_charge_e": 0.37, "bader_charges_e": {"Ta1": 1.32, "C2": -0.14, "C4": -0.15, "C6": -0.16, "C8": -0.15, "C10": -0.15, "C12": -0.05, "C14": -0.07, "C16": -0.43, "C18": -0.06, "C20": -0.04}, "work_function_eV": {"clean": 4.95, "with_it": 4.35}, "d_band_centre_of_the_bonded_atoms_when_clean_eV": 0.62, "largest_move_of_a_slab_atom_Å": 0.48, "wavenumbers_cm-1": "52 61 64 85 95 120 127 149 170 180 221 270 298 310 318 528 588 595 624 654 736 779 801 806 807 820 824 825 833 886 888 906 914 943 997 1008 1019 1050 1054 1055 1096 1115 1118 1244 1264 1306 1355 1361 1373 1403 1416 1419 1518 2102 3096 3104 3116 3126 3130 3142 3148 3158 3173", "poses_and_their_eV_above_it_on_the_structures_mesh": [["Ta to 4 Si and 1 Ta; C to 1 Ta; H to 1 Ta", 0.0], ["Ta to 2 Si and 1 Ta; C to 1 Ta; H to 1 Ta", 0.14], ["Ta to 4 Si and 1 Ta; C to 1 Ta (×2); H to 1 Ta; C to 1 Si", 0.29], ["Ta to 3 Si and 2 Ta; C to 1 Si; C to 1 Ta; H to 1 Ta", 0.5]], "structure_Å": "Ta1 0.00 0.00 1.16; C2 0.35 -0.15 3.55; H3 0.77 0.70 4.07; C4 1.09 -1.21 2.96; H5 2.17 -1.33 2.97; C6 0.15 -2.12 2.38; H7 0.41 -3.06 1.90; C8 -1.16 -1.61 2.62; H9 -2.09 -2.09 2.33; C10 -1.03 -0.39 3.32; H11 -1.85 0.24 3.65; C12 1.39 3.04 3.75; H13 2.12 3.35 4.50; C14 1.68 2.47 2.54; H15 2.67 2.28 2.13; C16 0.41 2.20 1.81; H17 0.37 3.11 1.06; C18 -0.64 2.70 2.74; H19 -1.70 2.73 2.49; C20 -0.04 3.17 3.87; H21 -0.56 3.60 4.73; Si(s) -0.38 -0.34 -1.51; Ta(s) 0.41 2.23 -0.72; Si(s) 1.44 -1.92 -0.62; Si(s) 2.25 0.40 -0.06; Si(s) -2.07 1.05 0.05"}, "run_times": ["a search for a fragment's poses with the learned potential PET-MAD (137 atoms): 1,370 s on 16 vCPUs (Intel Xeon).", "relaxations with a learned potential, and not DFT (137 atoms): 32 s on one shared H100.", "rev-vdW-DF2 relaxation of a slab, 5 runs (116 to 137 atoms): 125 to 1,690 s each on 16 vCPUs (AMD EPYC, Intel Xeon).", "rev-vdW-DF2 single point on a slab, with a search for lower electronic states, 3 runs (116 to 137 atoms): 76 to 375 s each on 16 vCPUs (AMD EPYC).", "r²SCAN+rVV10 single point on a slab, with a search for lower electronic states, 2 runs (116 to 137 atoms): 307 to 401 s each on 16 vCPUs (AMD EPYC, Intel Xeon).", "optB88-vdW single point on a slab, with a search for lower electronic states, 2 runs (116 to 137 atoms): 67 to 119 s each on 16 vCPUs (AMD EPYC).", "RPBE single point on a slab, with a search for lower electronic states, 2 runs (116 to 137 atoms): 66 to 180 s each on 16 vCPUs (AMD EPYC, Intel Xeon).", "rev-vdW-DF2 force constants of an adsorbate by finite differences in the DFT code, 4 runs (137 atoms): 1,096 to 1,555 s each on 16 vCPUs (AMD EPYC, Intel Xeon)."]}